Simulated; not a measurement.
{"formula": "LaMgSi2", "space_group": "I4_1/amd", "property": "plasma frequency and Fermi velocity", "method": {"name": "r²SCAN", "program": "The DFT code and BoltzTraP2 26.3.1", "known_error": "In our tests on 28 metals, its plasma frequencies missed the measured ones by 13% in the median and were mostly too high, most of all in the magnets Fe and FeSn, at 1.7 and 2.6 times the measured."}, "notes": ["BoltzTraP2 interpolated the bands from 1054 irreducible k-points. The sums over the Fermi surface are at 300 K, without spin–orbit coupling. The plasma frequency is Drude's, unscreened. All electrons are taken to have one mean free path λ, which isn't calculated. Correlations that make electrons heavier are left out."], "structure": {"origin_choice": 2, "cell": {"a": 4.331, "c": 36.938}, "sites": [["La", "8e", 0, 0.25, 0.2982], ["Mg", "8e", 0, 0.25, 0.125], ["Si", "8e", 0, 0.25, 0.7641], ["Si", "8e", 0, 0.25, 0.8271]], "relaxed_in": "r²SCAN", "starting_structure": "a calculated one from the Materials Project"}, "values": {"plasma_frequency_eV": 3.09, "rms_fermi_velocity_1e5_m_per_s": 6.19, "resistivity_times_mean_free_path_1e-16_ohm_m2": 33.8, "lowest_plasma_frequency_eV": 2.1, "highest_plasma_frequency_eV": 3.48, "resistivity_times_mean_free_path_along_best_axis_1e-16_ohm_m2": 28.0, "resistivity_times_mean_free_path_along_worst_axis_1e-16_ohm_m2": 57.9}, "ground_state": {"method": "r²SCAN", "program": "dft", "energy_above_hull_meV_per_atom": 0, "magnetic_order": "none"}, "notes_on_the_results": {"notes": ["The plasma frequency is 3.48 eV in the ab plane and 2.10 along c, with a root mean square of 3.09.", "The resistivity times λ is 28.0 × 10⁻¹⁶ Ω m² in the ab plane and 57.9 along c, with a harmonic mean of 33.8."]}, "run_times": {"this_property": ["r²SCAN single point with band energies, 9 runs (16 atoms, 243 k-points): from 6 s (bands at 35 k-points) to 1.8 min (bands at 1,054 k-points) on 16 vCPUs, summing to 4.7 min.", "BoltzTraP2, band interpolation and Boltzmann transport, 5 runs (16 atoms, 5 bands): from 3 s (35 irreducible k-points) to 8 s (1,054 irreducible k-points) on 4 vCPUs (AMD EPYC), summing to 23 s.", "Together these used 77 vCPU-minutes."]}}